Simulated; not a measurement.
{"formula": "CrPd6Bi", "space_group": "P4/mmm", "property": "Bader charges", "method": {"name": "r²SCAN, with Bader's analysis of the density", "program": "our DFT code", "known_error": "In our tests on over 100 crystals, our DFT code's and VASP's mean charges of an element differed by 0.01 e in the median, and by about 0.3 e at most, in perchlorates, where our DFT code's match a calculation with all the electrons."}, "notes": ["Sites are numbered by element in the order of the structure's list, and are given only where an element's atoms differ by 0.05 e or more.", "A Bader charge is not an oxidation state: in a salt it's usually smaller, and in an alloy it also counts how the atoms share the space.", "Our own script averages the atoms' charges, and gives any maximum of the density on a bond between two like atoms of a non-metal or metalloid to those atoms.", "Electrons between the atoms, as in an electride, count as an atom's unless the density has a maximum there.", "The values leave out spin–orbit coupling.", "The remaining notes are on the crystal's structure and ground state.", "r²SCAN puts the magnetic metals Cr, Fe and Co too low in energy beside many of their compounds, so one that has been made can seem unstable, most of all where that element is among its competing phases.", "r²SCAN can give a metal moments that are too large, or that the real one lacks, and can choose the wrong order."], "structure": {"cell": {"a": 4.011, "c": 7.94}, "sites": [["Cr", "1a", 0, 0, 0], ["Pd", "1c", 0.5, 0.5, 0], ["Pd", "1d", 0.5, 0.5, 0.5], ["Pd", "4i", 0, 0.5, 0.2377], ["Bi", "1b", 0, 0, 0.5]], "relaxed_in": "r²SCAN", "starting_structure": "a calculated one from the Alexandria database"}, "values": {"mean_charges_e": {"Cr": 1.01, "Pd": -0.28, "Bi": 0.69}, "charges_of_unlike_sites_e": {"Pd1": -0.3, "Pd2": -0.25, "Pd3": -0.29}, "mean_basin_volumes_Å3": {"Cr": 11.1, "Pd": 16.4, "Bi": 18.3}}, "ground_state": {"method": "r²SCAN", "program": "our DFT code", "energy_above_hull_meV_per_atom": 13, "magnetic_order": "antiferromagnetic"}, "run_times": {"this_property": ["Our DFT code, r²SCAN single point with Bader charges (16 atoms, 360 k-points, spin-polarised): 53 s on 16 vCPUs (AMD EPYC)."]}}